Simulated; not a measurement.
{"formula": "Cr", "space_group": "Im-3m", "property": "formation and cohesive energy", "units": {"cohesive energy": "eV per atom"}, "notes": ["The measured volume is a single paper's, mostly at room temperature, and other papers' can differ from it by 1 or 2%.", "These energies are for 0 K, without zero-point motion, and without spin–orbit coupling unless their method names it.", "The starting structure is a measured one from the Crystallography Open Database, with 1 atom in the primitive cell.", "Each ground state has the lowest of a few collinear magnetic orders, which needn't be the real crystal's.", "A method without structure_from relaxed the crystal itself. Its time sums all of its runs on this crystal, with any search of magnetic orders. A method with structure_from starts from that ground state, whose runs its time leaves out, and so does one with relaxed_again_from, which then relaxes the crystal by its own method. Runs on elements and free atoms, which many crystals share, are mostly left out too. Machines differ, so like runs' times can differ severalfold. K-points are counted before symmetry."], "calculated": {"meta-GGAs": [{"method": "r²SCAN", "program": "our DFT code", "values": {"cohesive energy": 3.49}, "volume_above_measured_percent": 8.3, "magnetic_order": "antiferromagnetic", "vCPU_hours": 0.34, "longest_run": "Our DFT code, r²SCAN single point (2 atoms, 2,916 k-points, spin-polarised, light settings): 43 s on 4 vCPUs (AMD EPYC)"}, {"method": "r²SCAN", "program": "VASP 6.6.1", "values": {"cohesive energy": 3.47}, "volume_above_measured_percent": 8.4, "magnetic_order": "antiferromagnetic"}, {"method": "r²SCAN+rVV10", "program": "our DFT code", "values": {"cohesive energy": 3.75}, "volume_above_measured_percent": 6.5, "magnetic_order": "antiferromagnetic", "vCPU_hours": 0.23, "longest_run": "Our DFT code, r²SCAN+rVV10 single point with band energies (2 atoms, 8,788 k-points, bands at 891 k-points, spin-polarised): 22 s on 4 vCPUs (Intel Xeon)"}]}, "without_a_value": [{"methods": ["PBE+U in our DFT code"], "why": "Our set-up doesn't run it: PBE+U's Hubbard U and elements' energies were fitted to oxides, and don't hold in an alloy."}]}